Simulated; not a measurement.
{"formula": "Ca2CuFeO3S", "space_group": "P4/nmm", "property": "vacancy", "of": {"defect": "Cu vacancy", "charge": 0}, "method": {"name": "r²SCAN supercell, relaxed in a fixed cell", "program": "dft", "known_error": "In 25 pure metals the vacancy's energy was 0.3 eV from the measured one on average and up to 1.1 eV off, and five vacancies other than O's in compounds with a gap were 0.2 to 1.1 eV too low; no alloy or metallic compound was checked, and of magnetic compounds only two oxides, whose O vacancies were 0.3 and 0.9 eV too high."}, "notes": ["It is in an antiferromagnetic supercell of 128 atoms that repeats every 10.7 Å.", "This functional tends to spread holes that may really be localised, with a distortion and a deep level, and no starting structure was made to localise a single one.", "Only the neutral defect was calculated, though in a crystal with a gap a charged one may cost less.", "The remaining notes are on the crystal's structure and ground state.", "r²SCAN can choose the wrong magnetic order, or give one to a crystal that really has none."], "caution": "Some of these results are doubtful; see the notes after them.", "structure": {"origin_choice": 2, "cell": {"a": 3.8, "c": 14.951}, "sites": [["Ca", "2c", 0.25, 0.25, 0.1894], ["Ca", "2c", 0.25, 0.25, 0.4137], ["Cu", "2a", 0.75, 0.25, 0], ["Fe", "2c", 0.25, 0.25, 0.6893], ["O", "2c", 0.25, 0.25, 0.5629], ["O", "4f", 0.75, 0.25, 0.2877], ["S", "2c", 0.25, 0.25, 0.9027]], "relaxed_in": "r²SCAN", "starting_structure": "a calculated one from the Materials Project"}, "values": {"formation_energy_with_its_atom_put_in_its_element_eV": 0.15, "the_same_with_no_atom_moved_eV": 0.24, "element_as": "fcc Cu (space group Fm-3m)", "change_of_net_moment_muB": null}, "ground_state": {"method": "r²SCAN", "program": "dft", "energy_above_hull_meV_per_atom": 15, "magnetic_order": "antiferromagnetic"}, "notes_on_the_results": {"notes": ["Relaxing moves the nearest atoms: 4 S by 0.02 Å outwards; 4 Cu by 0.12 Å inwards.", "It has no net moment in this cell, where both spins share an odd number of electrons equally, though a lone vacancy would have at least one unpaired. The crystal's gap in r²SCAN is 1.07 eV, and the vacancy leaves 1.0 holes in the valence band or near it. Electrons or holes crowd the band of so small a cell, and an estimate of that, 0.02 eV, has been taken off the energy.", "A learned potential (PET-OMat) finds the crystal itself ready to distort, which may be its own error, so DFT started from the undistorted crystal. Other minima weren't looked for, and one may be lower.", "The crystal lies above a mixture that has elemental Cu, so Cu's chemical potential in it may be above the element's, which would raise the energy by as much.", "The remaining notes are on the crystal's structure and ground state.", "Without a U, the gap in r²SCAN of a compound with moments on an open d shell can be several times too narrow."]}, "run_times": {"this_property": ["The learned potential PET-OMat, relaxations of a supercell with a vacancy (127 atoms, 1 defect position): 2.6 min on 16 vCPUs (AMD EPYC).", "r²SCAN relaxation in a fixed cell, 2 runs (4 k-points, spin-polarised, 5 steps): 1.9 min (127 atoms) and 2.7 min (128 atoms) on 16 vCPUs (Intel Xeon).", "r²SCAN single point, 4 runs (spin-polarised): from 23 s (32 atoms, 32 k-points) to 2.6 min (127 atoms, 8 k-points) on 16 vCPUs (Intel Xeon), summing to 5.8 min.", "r²SCAN single point (32 atoms, 16 k-points, spin-polarised): 40 s on 4 vCPUs (Intel Xeon).", "Together these used 3.5 vCPU-hours.", "Its runs, timed or not, include those on the perfect crystal, but not any shared ones behind its element's energy."]}}